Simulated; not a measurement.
{"formula": "NiSb3", "space_group": "Im-3", "property": "orbital make-up of the electronic states", "method": {"name": "r²SCAN, with Löwdin's projections of the states", "program": "our DFT code", "known_error": "In our tests on 61 crystals, our DFT code and VASP agreed within 0.05 eV on a centre and 1 point on a share nine times in ten, but another choice of orbitals often changes a share by 10 to 60% of itself, and typically moves a centre by 0.1 eV, or by 0.3 for an early metal's d and 0.7 for a metal's p."}, "notes": ["Our DFT code projects the states on free atoms' orbitals, made orthogonal by Löwdin's method, and our own script averages over energy, so counts and shares are approximate.", "A shell's centre is the mean energy of the middle 80% of its filled states, over all its element's atoms, and its marks are the means around their 10% and 90% points. Its count includes its share of the bonds, so a formally empty shell has one too.", "Energies are from the Fermi level, and states are counted down to −12 eV, or −17 for Sb 5s and Sb 5p. A shell may have gaps between its marks, so its centre is a mean and needn't be a level. Weight in a distant band can pull a mark far out, and the centre too.", "Densities of states are of both spins, and are converged to about 5%, except beside narrow peaks and in dips. Those at the Fermi level are averaged over about 0.1 eV, so beside a steep edge they take in its tail.", "The rest of the states lies in shells that aren't named, such as most elements' outer s, or in no orbital, as between the atoms. Most metals' empty p shells aren't projected on, so their neighbours' counts and shares take in part of that weight.", "These states are calculated without spin–orbit coupling, which would split Sb 5p."], "values": {"filled_shells": {"Ni 3d": {"electrons_per_atom": 8.9, "centre_eV": -2.65, "lower_mark_eV": -3.9, "upper_mark_eV": -1.6}, "Sb 5s": {"electrons_per_atom": 1.8, "centre_eV": -9.66, "lower_mark_eV": -12.1, "upper_mark_eV": -4.7}, "Sb 5p": {"electrons_per_atom": 3.3, "centre_eV": -3.59, "lower_mark_eV": -7.8, "upper_mark_eV": -1.3}}, "states_at_the_fermi_level_per_eV_per_atom": 0.63, "mean_states_per_eV_per_atom_in_ranges_from_the_fermi_level": {"−1.5 to 0 eV": 0.33, "−0.3 to 0 eV": 0.44, "0 to 0.3 eV": 0.66, "0 to 1.5 eV": 0.5}, "shares_at_the_fermi_level_percent": {"Sb 5p": 52, "Ni 3d": 31, "Sb 5s": 13, "the rest": 4}, "states_at_the_fermi_level_per_eV_per_atom_of_its_element": {"Ni 3d": 0.77, "Sb 5s": 0.11, "Sb 5p": 0.43}}, "structure": {"cell": {"a": 9.187}, "sites": [["Ni", "8c", 0.25, 0.25, 0.25], ["Sb", "24g", 0, 0.1585, 0.3373]], "relaxed_in": "r²SCAN", "starting_structure": "a calculated one from the Materials Project"}, "ground_state": {"method": "r²SCAN", "program": "our DFT code", "energy_above_hull_meV_per_atom": 15, "magnetic_order": "none"}, "notes_on_the_results": {"notes": ["Within 1.5 eV of the Fermi level the density of states, per eV and atom and averaged over about 0.1 eV, is highest (0.70) at +0.05 eV. It stays above half of that from −0.33 to +0.62 eV. Within 1.5 eV of the Fermi level it is lowest (0.004) at −0.80 eV."]}, "run_times": {"this_property": ["Our DFT code, r²SCAN single point with density of states (16 atoms, 6×6×6 k-mesh, 10×10×10 k-mesh for the density of states): 20 s on 16 vCPUs (AMD EPYC)."]}}